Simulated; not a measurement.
{"formula": "Li2CdPb", "space_group": "Fm-3m", "property": "vacancy", "of": {"defect": "Pb vacancy", "charge": 0}, "method": {"name": "r²SCAN supercell, relaxed in a fixed cell", "program": "dft", "known_error": "In 25 pure metals the vacancy's energy was 0.3 eV from the measured one on average and up to 1.1 eV off; no alloy or metallic compound was checked, and of magnetic compounds only two oxides, whose O vacancies were 0.3 and 0.9 eV too high."}, "notes": ["It is in a supercell of 48 atoms that repeats every 9.6 Å.", "Its cell was run without spin, so no moment was looked for.", "In the compound the chemical potential of Pb is at most its element's, and wherever it is lower, the vacancy costs less by as much.", "The values leave out spin–orbit coupling."], "caution": "Some of these results are doubtful; see the notes after them.", "structure": {"cell": {"a": 6.798}, "sites": [["Li", "8c", 0.25, 0.25, 0.25], ["Cd", "4a", 0, 0, 0], ["Pb", "4b", 0.5, 0.5, 0.5]], "relaxed_in": "r²SCAN", "starting_structure": "a calculated one from the Materials Project"}, "values": {"formation_energy_with_its_atom_put_in_its_element_eV": 1.0, "the_same_with_no_atom_moved_eV": 1.1, "element_as": "fcc Pb (space group Fm-3m)", "change_of_net_moment_muB": null}, "ground_state": {"method": "r²SCAN", "program": "dft", "energy_above_hull_meV_per_atom": 11, "magnetic_order": "none"}, "notes_on_the_results": {"notes": ["The energy with no atom moved is rough, since it adds the gain by relaxing as found on the relaxation's coarser k-points.", "Relaxing moves the nearest atoms: 8 Li by 0.14 Å inwards; 6 Cd by 0.05 Å outwards on average.", "The final run's finer k-points raised the vacancy's energy by 0.13 eV, which is included. One Li lies 7.4 Å away, about as far as the supercell reaches, yet its bond to one Li, which is 5.6 Å from the defect, goes from 3.40 to 3.27 Å. So the distortion may be that of the defect and its copies together, and a lone one's may differ. A learned potential (PET-OMat) gave DFT its first guess, and found no other low minimum by pushing the atoms around this vacancy.", "The remaining notes are on the crystal's structure and ground state.", "Spin–orbit coupling takes the ground state's density of states at the Fermi level from 0.30 to 0.24 per eV per atom."]}, "run_times": {"this_property": ["The learned potential PET-OMat, relaxations of a supercell with a vacancy (47 atoms, 1 defect position): 18 s on 16 vCPUs (Intel Xeon).", "r²SCAN relaxation in a fixed cell, 2 runs (18 k-points, 4 steps): 28 s (48 atoms) and 34 s (47 atoms) on 16 vCPUs (AMD EPYC).", "r²SCAN single point, 2 runs (4 atoms): 3 s (6×6×6 k-mesh) and 4 s (12×12×12 k-mesh) on 4 vCPUs (AMD EPYC).", "r²SCAN single point, 2 runs (47 atoms): 13 s (18 k-points) and 69 s (144 k-points) on 16 vCPUs (AMD EPYC).", "Together these used 44 vCPU-minutes.", "Its runs, timed or not, include those on the perfect crystal, but not any shared ones behind its element's energy."]}}